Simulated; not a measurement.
{"series": "Ions by the loss of F from MH2F2, in the gas", "what_changes": "the central atom, M", "about": "These values are gathered from the members' own records, and the series may have further members that aren't given here. A pair of members is compared in the methods that have both. The methods disagree on it if two put it in opposite orders, each by more than any stated margin, and it's otherwise too close to tell if one is within that margin. Signs are counted likewise. A percentage is null where the mean size is within the margin. Agreement between methods doesn't show that they're right.", "quantities": [{"quantity": "the threshold at 0 K of dissociative attachment, with the electron on what is lost, in eV", "methods_and_checks": ["A threshold is the least energy that an electron has to bring for the parts at rest, with no barrier or resonance calculated, and a negative one means that the step gives out energy. Single points in PySCF, in a triple-zeta basis with diffuse functions (quadruple zeta for CCSD(T)), on ωB97X-D3(BJ) structures, with a shared spin–orbit shift and, unless the value is vertical, zero-point energy. A member may never have been made. Each ion has the lowest form that any start reached. Other isomers weren't searched for, and may lie lower. Thresholds of attachment aren't checked against measurements."], "members": [{"member": "e⁻ + TiH2F2 → TiH2F + F⁻", "note": "In ωB97M-V, TiH2F slid away from the electronic state that it started in.", "ωB97M-V": 2.64, "PBE0-D3(BJ)": 2.75, "r²SCAN-D4": 3.07, "B2GP-PLYP-D3(BJ)": 2.73, "CCSD(T)": 2.85}, {"member": "e⁻ + ZrH2F2 → ZrH2F + F⁻", "ωB97M-V": 3.57, "PBE0-D3(BJ)": 3.55, "r²SCAN-D4": 3.62, "B2GP-PLYP-D3(BJ)": 3.56, "CCSD(T)": 3.62}, {"member": "e⁻ + HfH2F2 → HfH2F + F⁻", "note": "HfH2F keeps 1 imaginary mode, of up to 115i cm⁻¹, which pushing the atoms that way didn't remove.", "ωB97M-V": 3.92, "PBE0-D3(BJ)": 3.88, "r²SCAN-D4": 3.96, "B2GP-PLYP-D3(BJ)": 3.9, "CCSD(T)": 3.93}, {"member": "e⁻ + TaH2F2 → TaH2F + F⁻", "ωB97M-V": 3.34, "PBE0-D3(BJ)": 3.3, "r²SCAN-D4": 3.42, "B2GP-PLYP-D3(BJ)": 3.33, "CCSD(T)": 3.33}, {"member": "e⁻ + MoH2F2 → MoH2F + F⁻", "note": "The singlet of MoH2F2 lies too close to its triplet to be sure of its spin.", "ωB97M-V": 2.03, "PBE0-D3(BJ)": 2.03, "r²SCAN-D4": 2.16, "B2GP-PLYP-D3(BJ)": 2.02, "CCSD(T)": 2.03}, {"member": "e⁻ + WH2F2 → WH2F + F⁻", "note": "The singlet of WH2F2 lies too close to its triplet to be sure of its spin.", "ωB97M-V": 2.5, "PBE0-D3(BJ)": 2.46, "r²SCAN-D4": 2.6, "B2GP-PLYP-D3(BJ)": 2.48, "CCSD(T)": 2.43}, {"member": "e⁻ + RuH2F2 → RuH2F + F⁻", "note": "The methods disagree on the spin of RuH2F: in CCSD(T) the quartet, at the anion's structure, is 0.06 eV below the relaxed doublet that is given, in electronic energy. One start of RuH2F rearranged or fell apart, and ended 0.3 eV lower in the search's def2-SVP. The values are for the intact form.", "ωB97M-V": 1.39, "PBE0-D3(BJ)": 1.59, "r²SCAN-D4": 1.82, "B2GP-PLYP-D3(BJ)": 1.51, "CCSD(T)": 1.57}, {"member": "e⁻ + IrH2F2 → IrH2F + F⁻", "ωB97M-V": 0.8, "PBE0-D3(BJ)": 0.92, "r²SCAN-D4": 1.09, "B2GP-PLYP-D3(BJ)": 0.76, "CCSD(T)": 0.77}, {"member": "e⁻ + CH2F2 → CH2F + F⁻", "ωB97M-V": 1.76, "PBE0-D3(BJ)": 1.75, "r²SCAN-D4": 1.65, "B2GP-PLYP-D3(BJ)": 1.64, "CCSD(T)": 1.73}, {"member": "e⁻ + SiH2F2 → SiH2F + F⁻", "ωB97M-V": 3.48, "PBE0-D3(BJ)": 3.32, "r²SCAN-D4": 3.36, "B2GP-PLYP-D3(BJ)": 3.41, "CCSD(T)": 3.51}, {"member": "e⁻ + GeH2F2 → GeH2F + F⁻", "ωB97M-V": 2.15, "PBE0-D3(BJ)": 2.14, "r²SCAN-D4": 2.16, "B2GP-PLYP-D3(BJ)": 2.18, "CCSD(T)": 2.26}, {"member": "e⁻ + SnH2F2 → SnH2F + F⁻", "ωB97M-V": 1.7, "PBE0-D3(BJ)": 1.67, "r²SCAN-D4": 1.7, "B2GP-PLYP-D3(BJ)": 1.67, "CCSD(T)": 1.78}], "agreement": {"margin": 0.05, "all methods": {"on_each_member's_sign": {"agree": 12, "disagree": 0}, "on_each_pair's_order": {"agree": 61, "disagree": 3, "too_close_to_tell": 2}}, "PBE0-D3(BJ) against ωB97M-V": {"on_each_member's_sign": {"agree": 12, "disagree": 0}, "on_each_pair's_order": {"agree": 65, "disagree": 0, "too_close_to_tell": 1}, "mean_difference": 0.00667, "mean_absolute_difference_as_percent_of_the_mean_size": 2.7, "mean_absolute_difference_in_changes_between_members_as_percent_of_their_mean_size": 8.8}, "r²SCAN-D4 against ωB97M-V": {"on_each_member's_sign": {"agree": 12, "disagree": 0}, "on_each_pair's_order": {"agree": 61, "disagree": 3, "too_close_to_tell": 2}, "mean_difference": 0.111, "mean_absolute_difference_as_percent_of_the_mean_size": 6.1, "mean_absolute_difference_in_changes_between_members_as_percent_of_their_mean_size": 18.0}, "B2GP-PLYP-D3(BJ) against ωB97M-V": {"on_each_member's_sign": {"agree": 12, "disagree": 0}, "on_each_pair's_order": {"agree": 65, "disagree": 0, "too_close_to_tell": 1}, "mean_difference": -0.0075, "mean_absolute_difference_as_percent_of_the_mean_size": 1.9, "mean_absolute_difference_in_changes_between_members_as_percent_of_their_mean_size": 6.2}, "CCSD(T) against ωB97M-V": {"on_each_member's_sign": {"agree": 12, "disagree": 0}, "on_each_pair's_order": {"agree": 65, "disagree": 0, "too_close_to_tell": 1}, "mean_difference": 0.0442, "mean_absolute_difference_as_percent_of_the_mean_size": 2.8, "mean_absolute_difference_in_changes_between_members_as_percent_of_their_mean_size": 8.6}}}, {"quantity": "the threshold at 0 K of dissociative ionisation, in eV", "methods_and_checks": ["A threshold is the least energy that an electron has to bring for the parts at rest, with no barrier or resonance calculated, and a negative one means that the step gives out energy. Single points in PySCF, in a triple-zeta basis with diffuse functions (quadruple zeta for CCSD(T)), on ωB97X-D3(BJ) structures, with a shared spin–orbit shift and, unless the value is vertical, zero-point energy. A member may never have been made. Each ion has the lowest form that any start reached. Other isomers weren't searched for, and may lie lower. The check that follows covers only the members that are marked as within it. On 16 measured thresholds of dissociative ionisation (of halomethanes, three hydrides and three carbonyls), ωB97M-V is off by a mean of 0.25 eV (2.1%), which passes the limit of 3% that was set beforehand, as do its trends."], "members": [{"member": "e⁻ + TiH2F2 → TiH2F⁺ (rearranged) + F + 2 e⁻", "note": "TiH2F⁺ has 1 new H–H contact at a bonding distance (0.77 Å). So this value isn't comparable with an intact ion's. ωB97M-V is 0.41 eV from CCSD(T) for this value, so the main value is unsure. CCSD(T) is unsure, since its triples move it by 0.60 eV for this value.", "ωB97M-V": 13.48, "PBE0-D3(BJ)": 13.44, "r²SCAN-D4": 13.96, "B2GP-PLYP-D3(BJ)": 13.55, "CCSD(T)": 13.89}, {"member": "e⁻ + ZrH2F2 → ZrH2F⁺ + F + 2 e⁻", "ωB97M-V": 14.41, "PBE0-D3(BJ)": 14.31, "r²SCAN-D4": 14.45, "B2GP-PLYP-D3(BJ)": 14.46, "CCSD(T)": 14.49}, {"member": "e⁻ + HfH2F2 → HfH2F⁺ + F + 2 e⁻", "ωB97M-V": 14.68, "PBE0-D3(BJ)": 14.55, "r²SCAN-D4": 14.75, "B2GP-PLYP-D3(BJ)": 14.7, "CCSD(T)": 14.72}, {"member": "e⁻ + TaH2F2 → TaH2F⁺ + F + 2 e⁻", "ωB97M-V": 14.56, "PBE0-D3(BJ)": 14.45, "r²SCAN-D4": 14.6, "B2GP-PLYP-D3(BJ)": 14.55, "CCSD(T)": 14.59}, {"member": "e⁻ + MoH2F2 → MoH2F⁺ (rearranged) + F + 2 e⁻", "note": "MoH2F⁺ has 1 new H–H contact at a bonding distance (0.77 Å). So this value isn't comparable with an intact ion's. The singlet of MoH2F2 lies too close to its triplet to be sure of its spin.", "ωB97M-V": 13.5, "PBE0-D3(BJ)": 13.44, "r²SCAN-D4": 13.88, "B2GP-PLYP-D3(BJ)": 13.46, "CCSD(T)": 13.52}, {"member": "e⁻ + WH2F2 → WH2F⁺ + F + 2 e⁻", "note": "The singlet of WH2F2 lies too close to its triplet to be sure of its spin.", "ωB97M-V": 14.34, "PBE0-D3(BJ)": 14.22, "r²SCAN-D4": 14.39, "B2GP-PLYP-D3(BJ)": 14.3, "CCSD(T)": 14.28}, {"member": "e⁻ + RuH2F2 → RuH2F⁺ (rearranged) + F + 2 e⁻", "note": "RuH2F⁺ has 1 new H–H contact at a bonding distance (0.77 Å). So this value isn't comparable with an intact ion's.", "ωB97M-V": 13.07, "PBE0-D3(BJ)": 13.09, "r²SCAN-D4": 13.56, "B2GP-PLYP-D3(BJ)": 13.05, "CCSD(T)": 13.15}, {"member": "e⁻ + IrH2F2 → IrH2F⁺ + F + 2 e⁻", "ωB97M-V": 13.61, "PBE0-D3(BJ)": 13.56, "r²SCAN-D4": 13.74, "B2GP-PLYP-D3(BJ)": 13.61, "CCSD(T)": 13.65}, {"member": "e⁻ + CH2F2 → CH2F⁺ + F + 2 e⁻", "note": "It's within the check.", "ωB97M-V": 14.05, "PBE0-D3(BJ)": 14.13, "r²SCAN-D4": 14.19, "B2GP-PLYP-D3(BJ)": 14.02, "CCSD(T)": 14.07}, {"member": "e⁻ + SiH2F2 → SiH2F⁺ + F + 2 e⁻", "ωB97M-V": 14.77, "PBE0-D3(BJ)": 14.74, "r²SCAN-D4": 14.91, "B2GP-PLYP-D3(BJ)": 14.79, "CCSD(T)": 14.9}, {"member": "e⁻ + GeH2F2 → GeH2F⁺ + F + 2 e⁻", "ωB97M-V": 13.69, "PBE0-D3(BJ)": 13.65, "r²SCAN-D4": 13.83, "B2GP-PLYP-D3(BJ)": 13.74, "CCSD(T)": 13.83}, {"member": "e⁻ + SnH2F2 → SnH2F⁺ + F + 2 e⁻", "ωB97M-V": 13.07, "PBE0-D3(BJ)": 12.98, "r²SCAN-D4": 13.16, "B2GP-PLYP-D3(BJ)": 13.07, "CCSD(T)": 13.17}], "agreement": {"margin": 0.05, "all methods": {"on_each_member's_sign": {"agree": 12, "disagree": 0}, "on_each_pair's_order": {"agree": 60, "disagree": 3, "too_close_to_tell": 3}}, "PBE0-D3(BJ) against ωB97M-V": {"on_each_member's_sign": {"agree": 12, "disagree": 0}, "on_each_pair's_order": {"agree": 64, "disagree": 0, "too_close_to_tell": 2}, "mean_difference": -0.0558, "mean_absolute_difference_as_percent_of_the_mean_size": 0.5, "mean_absolute_difference_in_changes_between_members_as_percent_of_their_mean_size": 9.6}, "r²SCAN-D4 against ωB97M-V": {"on_each_member's_sign": {"agree": 12, "disagree": 0}, "on_each_pair's_order": {"agree": 60, "disagree": 3, "too_close_to_tell": 3}, "mean_difference": 0.183, "mean_absolute_difference_as_percent_of_the_mean_size": 1.3, "mean_absolute_difference_in_changes_between_members_as_percent_of_their_mean_size": 24.5}, "B2GP-PLYP-D3(BJ) against ωB97M-V": {"on_each_member's_sign": {"agree": 12, "disagree": 0}, "on_each_pair's_order": {"agree": 64, "disagree": 0, "too_close_to_tell": 2}, "mean_difference": 0.00583, "mean_absolute_difference_as_percent_of_the_mean_size": 0.2, "mean_absolute_difference_in_changes_between_members_as_percent_of_their_mean_size": 6.0}, "CCSD(T) against ωB97M-V": {"on_each_member's_sign": {"agree": 12, "disagree": 0}, "on_each_pair's_order": {"agree": 62, "disagree": 2, "too_close_to_tell": 2}, "mean_difference": 0.0858, "mean_absolute_difference_as_percent_of_the_mean_size": 0.7, "mean_absolute_difference_in_changes_between_members_as_percent_of_their_mean_size": 15.7}}}, {"quantity": "the threshold at 0 K of dissociative attachment, with the electron on what remains, in eV", "methods_and_checks": ["A threshold is the least energy that an electron has to bring for the parts at rest, with no barrier or resonance calculated, and a negative one means that the step gives out energy. Single points in PySCF, in a triple-zeta basis with diffuse functions (quadruple zeta for CCSD(T)), on ωB97X-D3(BJ) structures, with a shared spin–orbit shift and, unless the value is vertical, zero-point energy. A member may never have been made. Each ion has the lowest form that any start reached. Other isomers weren't searched for, and may lie lower. Thresholds of attachment aren't checked against measurements."], "members": [{"member": "e⁻ + TiH2F2 → TiH2F⁻ + F", "ωB97M-V": 4.81, "PBE0-D3(BJ)": 4.8, "r²SCAN-D4": 5.23, "B2GP-PLYP-D3(BJ)": 5.03, "CCSD(T)": 5.11}, {"member": "e⁻ + ZrH2F2 → ZrH2F⁻ + F", "note": "The methods disagree on the spin of ZrH2F⁻: the singlet is lower in B2GP-PLYP-D3(BJ), by up to 0.04 eV. The relaxed ZrH2F⁻ is taken as the triplet in every method.", "ωB97M-V": 6.16, "PBE0-D3(BJ)": 5.95, "r²SCAN-D4": 6.07, "B2GP-PLYP-D3(BJ)": 6.24, "CCSD(T)": 6.23}, {"member": "e⁻ + HfH2F2 → HfH2F⁻ + F", "note": "In the reference determinant of CCSD(T), HfH2F⁻ is a mixture of spins (⟨S²⟩ is 0.33, against 0.00 for a pure singlet), which makes CCSD(T) less sure.", "ωB97M-V": 6.64, "PBE0-D3(BJ)": 6.54, "r²SCAN-D4": 6.63, "B2GP-PLYP-D3(BJ)": 6.64, "CCSD(T)": 6.53}, {"member": "e⁻ + TaH2F2 → TaH2F⁻ + F", "note": "The doublet of TaH2F⁻ lies too close to its quartet to be sure of its spin.", "ωB97M-V": 6.03, "PBE0-D3(BJ)": 5.81, "r²SCAN-D4": 5.97, "B2GP-PLYP-D3(BJ)": 6.12, "CCSD(T)": 6.0}, {"member": "e⁻ + MoH2F2 → MoH2F⁻ + F", "note": "The singlet of MoH2F2 lies too close to its triplet to be sure of its spin.", "ωB97M-V": 3.95, "PBE0-D3(BJ)": 3.84, "r²SCAN-D4": 4.08, "B2GP-PLYP-D3(BJ)": 3.99, "CCSD(T)": 3.86}, {"member": "e⁻ + WH2F2 → WH2F⁻ + F", "note": "The singlet of WH2F2 lies too close to its triplet to be sure of its spin.", "ωB97M-V": 4.83, "PBE0-D3(BJ)": 4.63, "r²SCAN-D4": 4.87, "B2GP-PLYP-D3(BJ)": 4.87, "CCSD(T)": 4.67}, {"member": "e⁻ + RuH2F2 → RuH2F⁻ + F", "ωB97M-V": 2.65, "PBE0-D3(BJ)": 2.79, "r²SCAN-D4": 3.08, "B2GP-PLYP-D3(BJ)": 2.69, "CCSD(T)": 2.72}, {"member": "e⁻ + IrH2F2 → IrH2F⁻ + F", "ωB97M-V": 1.86, "PBE0-D3(BJ)": 1.88, "r²SCAN-D4": 2.09, "B2GP-PLYP-D3(BJ)": 1.75, "CCSD(T)": 1.74}, {"member": "e⁻ + CH2F2 → CH2F⁻ + F", "ωB97M-V": 4.88, "PBE0-D3(BJ)": 4.96, "r²SCAN-D4": 4.94, "B2GP-PLYP-D3(BJ)": 4.91, "CCSD(T)": 4.89}, {"member": "e⁻ + SiH2F2 → SiH2F⁻ + F", "ωB97M-V": 5.27, "PBE0-D3(BJ)": 5.16, "r²SCAN-D4": 5.33, "B2GP-PLYP-D3(BJ)": 5.43, "CCSD(T)": 5.4}, {"member": "e⁻ + GeH2F2 → GeH2F⁻ + F", "ωB97M-V": 3.43, "PBE0-D3(BJ)": 3.39, "r²SCAN-D4": 3.49, "B2GP-PLYP-D3(BJ)": 3.58, "CCSD(T)": 3.58}, {"member": "e⁻ + SnH2F2 → SnH2F⁻ + F", "ωB97M-V": 2.68, "PBE0-D3(BJ)": 2.6, "r²SCAN-D4": 2.71, "B2GP-PLYP-D3(BJ)": 2.69, "CCSD(T)": 2.75}], "agreement": {"margin": 0.05, "all methods": {"on_each_member's_sign": {"agree": 12, "disagree": 0}, "on_each_pair's_order": {"agree": 62, "disagree": 1, "too_close_to_tell": 3}}, "PBE0-D3(BJ) against ωB97M-V": {"on_each_member's_sign": {"agree": 12, "disagree": 0}, "on_each_pair's_order": {"agree": 63, "disagree": 0, "too_close_to_tell": 3}, "mean_difference": -0.07, "mean_absolute_difference_as_percent_of_the_mean_size": 2.5, "mean_absolute_difference_in_changes_between_members_as_percent_of_their_mean_size": 7.4}, "r²SCAN-D4 against ωB97M-V": {"on_each_member's_sign": {"agree": 12, "disagree": 0}, "on_each_pair's_order": {"agree": 62, "disagree": 1, "too_close_to_tell": 3}, "mean_difference": 0.108, "mean_absolute_difference_as_percent_of_the_mean_size": 3.0, "mean_absolute_difference_in_changes_between_members_as_percent_of_their_mean_size": 10.3}, "B2GP-PLYP-D3(BJ) against ωB97M-V": {"on_each_member's_sign": {"agree": 12, "disagree": 0}, "on_each_pair's_order": {"agree": 62, "disagree": 1, "too_close_to_tell": 3}, "mean_difference": 0.0625, "mean_absolute_difference_as_percent_of_the_mean_size": 1.8, "mean_absolute_difference_in_changes_between_members_as_percent_of_their_mean_size": 5.4}, "CCSD(T) against ωB97M-V": {"on_each_member's_sign": {"agree": 12, "disagree": 0}, "on_each_pair's_order": {"agree": 62, "disagree": 1, "too_close_to_tell": 3}, "mean_difference": 0.0242, "mean_absolute_difference_as_percent_of_the_mean_size": 2.5, "mean_absolute_difference_in_changes_between_members_as_percent_of_their_mean_size": 8.6}}}]}